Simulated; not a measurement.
{"material": "amorphous SiO₂/largely crystalline HfO₂ with an oxide layer of 50% Nd and 50% U, at 3.6×10¹⁴ cations/cm²", "family": "thinner and thicker dipole layers between amorphous silica and largely crystalline hafnia", "design": {"dopant": "U", "codopant": "Nd", "share": 50, "cations": 4}, "added_cations_1e14_per_cm2": {"Nd": 1.81, "U": 1.81}, "method": "Learned potentials made this structure. NEP89 quenched the two films, and PET-MAD relaxed them, and then, with every mass set to 25 u, melted the middle of the stack at 5000 K, held it at 3200 K for 4.5 ps, cooled it to 1400 K in 9 ps and then to 100 K, and relaxed it. r²SCAN in our DFT code at 500 eV (PAW, Γ point, dipole correction) then relaxed it for up to 12 steps, towards 0.12 eV/Å. Atoms tagged 0 stayed where the potentials put them, and those tagged 2 moved as one body. The undoped stacks' and crystalline oxides' values were calculated beforehand in our DFT code, with the same PAW files. A threshold shift is the vacuum step of a blank, which is the same stack with a layer of HfO₂, less this stack's. The learned potential is poor for open 4f shells, so it melted La in place of Nd, and only the DFT relaxation tells the two apart. There Nd is trivalent, with its 4f electrons held in the core, so their levels are left out of the gap. The blank's layer has as many cations as this one. What HSE06 adds to the blank is taken from a blank with eight. No cell was tested for whether bonds still join the silica to the hafnia.", "check_against_measurements": "At this dose the method failed its check. With La, Al and Y, mean shifts from the blank were 0.165 V off, where predicting no shift gives 0.166, though the three came out in the measured order. From the stack with no layer, which wasn't the check's zero, they were 0.05 V off. The measured values were interpolated or scaled from other doses, and the other elements and quantities are unchecked at this one. No measured shift was compared for Nd. No measured shift was compared for U.", "limits": "There is no silicon channel, gate metal or fixed charge, and the layer was put at the interface by hand. The potentials have no explicit long-range electrostatics. PET-MAD's energies favour large dipoles more than r²SCAN's do, so it probably exaggerates differences between layers. The slab's free faces can set its gap. The melt's height is fixed by an assumed volume for each oxide, which the added thickness mostly repeats.", "note": "This is one small glass. Its step scatters from glass to glass by 0.6 to 1.2 V, depending on the layer, so only the mean of many is a prediction. A state's shares are as our DFT code divides it among the atoms, and another division would give other shares.", "caution": "Some of these results are doubtful; see the notes after them.", "zero_of_the_shifts": "The blank only adds HfO₂ to HfO₂, which should shift nothing, yet its vacuum step lies 0.21 ± 0.05 V from that of the stack with no layer, for an unknown cause. So the zero of these shifts is unsure by about that much, and those from the blank were mostly more negative than the measured ones.", "threshold_shift_of_all_cells_V": {"mean": -0.228, "standard_error": 0.063, "cells": 125, "mean_from_the_stack_with_no_layer": -0.016}, "r2SCAN": {"vacuum_step_hafnia_less_silica_eV": -2.402, "slab_gap_eV": 1.639, "highest_filled_state_shares": {"O": 0.96, "Si": 0.03, "Hf": 0.01, "Nd": 0.0, "U": 0.0}, "lowest_empty_state_shares": {"O": 0.13, "Si": 0.0, "Hf": 0.01, "Nd": 0.0, "U": 0.85}, "threshold_shift_V": 1.026, "largest_force_left_eV_per_angstrom": 0.07, "dopants": {"Nd": {"effective_coordination_number": 5.22, "oxygen_bond_angstrom": 2.358, "share_of_its_oxygens_on_Si": 0.45, "share_of_its_oxygens_on_Hf": 0.82}, "U": {"effective_coordination_number": 5.52, "oxygen_bond_angstrom": 2.089, "share_of_its_oxygens_on_Si": 0.09, "share_of_its_oxygens_on_Hf": 0.82}}, "Si_O_Si_bridges": 43, "oxygens_on_one_Si": 11, "O_O_bonds": 0}, "structure_from_the_learned_potentials": {"cell_angstrom": [10.5, 10.5, 28.0], "elements": "O O O O Si O O Si O O O Si O O Si O O Si O O O O O O O O O O Si O Si O Si O O Si O Si O O O O Si O Si O O Si O O Si Si Si O O Si O O O O O Si Si O Si Si O Si Si Si O O O O O O O O O O Hf Hf Hf Hf Hf O Hf O O Hf Hf O O O O O O O O Hf O O O Hf Hf O Hf O O Hf Hf O Hf O O Hf O O O O O O Hf O O Hf Hf Hf O O Hf Hf Hf O Hf O O O O O O O O O O Nd O O O O U O O O U O Nd", "tags": "0100001010110000100011001011011001110111011010101010100011111110001101102121212122212111221212222211221212211112222121111221121121112222111112211111111111111", "positions_angstrom": [[1.927, 1.31, 7.58], [8.892, 7.099, 12.438], [3.949, 4.829, 5.809], [0.362, 1.265, 5.459], [1.901, 1.433, 5.947], [4.692, 8.739, 5.325], [5.322, 2.689, 9.948], [2.369, 4.428, 5.939], [8.131, 0.162, 17.068], [0.579, 6.617, 7.383], [0.946, 7.178, 12.1], [4.882, 3.252, 13.691], [9.398, 4.539, 7.16], [5.057, 4.369, 8.01], [8.849, 8.543, 6.005], [2.846, 0.21, 5.433], [3.316, 6.484, 12.171], [0.757, 1.27, 8.696], [10.086, 7.746, 5.283], [2.122, 8.178, 5.804], [8.86, 0.974, 12.169], [10.204, 3.831, 11.749], [7.41, 8.107, 5.372], [7.438, 3.297, 8.385], [1.375, 0.787, 12.505], [5.612, 6.641, 6.618], [4.966, 7.836, 9.396], [5.966, 7.154, 11.692], [5.364, 5.053, 6.579], [10.231, 9.459, 12.179], [2.985, 4.905, 12.23], [6.166, 9.104, 7.443], [8.04, 3.655, 6.908], [2.07, 4.41, 13.492], [0.127, 5.113, 9.484], [8.602, 8.373, 9.221], [9.86, 1.13, 7.892], [2.206, 0.12, 11.202], [3.581, 1.027, 11.088], [0.668, 2.624, 9.568], [2.357, 2.89, 5.385], [8.075, 9.763, 10.019], [10.074, 7.919, 11.71], [6.804, 4.389, 6.098], [10.214, 0.377, 13.082], [1.598, 4.3, 7.394], [2.588, 8.244, 14.016], [5.981, 8.136, 6.135], [7.378, 9.414, 12.675], [1.528, 5.65, 5.184], [5.083, 1.178, 10.464], [9.491, 1.085, 6.305], [6.065, 3.863, 9.146], [8.904, 10.156, 5.853], [3.611, 9.394, 7.631], [0.962, 7.053, 5.866], [2.223, 4.319, 10.917], [9.913, 7.956, 10.073], [7.479, 7.251, 9.452], [1.287, 0.195, 9.838], [6.103, 0.599, 15.626], [7.714, 10.446, 11.51], [6.081, 6.851, 10.133], [8.875, 8.168, 7.579], [4.966, 9.235, 8.522], [0.256, 5.11, 7.898], [6.166, 5.202, 10.06], [0.671, 3.959, 10.497], [3.306, 9.262, 6.031], [2.394, 7.8, 12.489], [5.165, 0.104, 9.282], [8.444, 2.309, 6.085], [2.538, 6.566, 22.754], [2.534, 0.071, 19.221], [2.533, 1.317, 22.757], [5.835, 7.895, 14.879], [6.035, 9.006, 22.812], [7.325, 2.969, 17.816], [4.282, 1.356, 20.802], [0.636, 4.937, 17.195], [9.536, 5.195, 21.282], [4.286, 2.609, 22.386], [0.787, 7.858, 22.384], [6.333, 2.607, 15.983], [7.784, 7.859, 22.384], [7.541, 5.696, 16.972], [0.718, 6.633, 18.392], [1.792, 2.794, 15.913], [7.785, 1.359, 20.802], [0.786, 2.608, 22.385], [0.865, 1.136, 18.682], [2.536, 9.006, 22.816], [8.305, 3.381, 15.557], [0.787, 4.08, 20.996], [0.782, 1.357, 20.8], [2.536, 3.758, 22.814], [9.534, 6.563, 22.754], [7.783, 6.608, 20.8], [9.833, 2.482, 18.195], [2.589, 3.951, 17.286], [6.034, 6.565, 22.754], [9.536, 3.754, 22.808], [2.508, 5.255, 19.109], [2.538, 10.445, 21.287], [7.093, 7.522, 13.2], [6.035, 1.316, 22.757], [6.035, 5.195, 21.283], [4.295, 10.229, 17.217], [9.342, 5.342, 19.052], [4.116, 6.526, 18.637], [4.168, 1.204, 18.608], [7.785, 9.332, 20.996], [6.036, 10.445, 21.287], [9.536, 9.003, 22.808], [6.036, 3.757, 22.811], [8.018, 1.32, 18.71], [4.283, 6.606, 20.797], [6.0, 5.774, 19.192], [4.009, 5.378, 16.96], [9.624, 0.134, 19.232], [5.129, 4.126, 15.122], [4.285, 4.079, 20.997], [4.285, 7.857, 22.384], [9.556, 7.86, 18.391], [4.929, 7.65, 17.1], [7.786, 2.609, 22.385], [5.9, 6.029, 15.727], [7.787, 6.734, 18.719], [4.286, 9.33, 20.998], [10.308, 1.915, 13.9], [9.115, 4.101, 17.249], [1.76, 2.541, 13.997], [9.537, 10.444, 21.285], [0.789, 9.331, 20.998], [2.536, 5.194, 21.284], [7.785, 4.081, 20.995], [6.893, 8.522, 18.332], [4.634, 2.598, 17.249], [6.102, 0.528, 19.035], [0.631, 7.664, 16.454], [3.735, 2.143, 13.917], [9.536, 1.312, 22.757], [0.784, 6.606, 20.8], [2.412, 2.502, 18.639], [2.448, 7.691, 18.349], [2.752, 8.692, 16.163], [2.657, 9.092, 11.498], [0.876, 10.363, 17.058], [4.469, 4.213, 12.459], [7.062, 5.696, 14.175], [6.221, 9.456, 16.726], [6.362, 2.579, 13.757], [10.077, 10.05, 14.595], [8.132, 8.375, 15.898], [9.761, 9.241, 16.489], [6.391, 0.896, 11.367], [8.538, 3.427, 13.162]]}, "structure_after_r2SCAN": {"cell_angstrom": [10.5, 10.5, 28.0], "elements": "O O O O Si O O Si O O O Si O O Si O O Si O O O O O O O O O O Si O Si O Si O O Si O Si O O O O Si O Si O O Si O O Si Si Si O O Si O O O O O Si Si O Si Si O Si Si Si O O O O O O O O O O Hf Hf Hf Hf Hf O Hf O O Hf Hf O O O O O O O O Hf O O O Hf Hf O Hf O O Hf Hf O Hf O O Hf O O O O O O Hf O O Hf Hf Hf O O Hf Hf Hf O Hf O O O O O O O O O O Nd O O O O U O O O U O Nd", "tags": "0100001010110000100011001011011001110111011010101010100011111110001101102121212122212111221212222211221212211112222121111221121121112222111112211111111111111", "positions_angstrom": [[1.927, 1.31, 7.58], [9.044, 7.048, 12.402], [3.949, 4.829, 5.809], [0.362, 1.265, 5.459], [1.901, 1.433, 5.947], [4.692, 8.739, 5.325], [5.407, 2.689, 9.981], [2.369, 4.428, 5.939], [8.036, -0.075, 16.714], [0.579, 6.617, 7.383], [1.078, 7.151, 11.914], [4.861, 3.225, 13.37], [9.398, 4.539, 7.16], [5.057, 4.369, 8.01], [8.849, 8.543, 6.005], [2.846, 0.21, 5.433], [3.498, 6.578, 11.808], [0.757, 1.27, 8.696], [10.086, 7.746, 5.283], [2.122, 8.178, 5.804], [8.87, 0.928, 11.982], [10.652, 3.677, 11.918], [7.41, 8.107, 5.372], [7.438, 3.297, 8.385], [1.357, 0.791, 12.347], [5.612, 6.641, 6.618], [4.984, 7.862, 9.422], [6.13, 7.221, 11.66], [5.364, 5.053, 6.579], [10.308, 9.416, 12.027], [3.179, 5.012, 11.998], [6.166, 9.104, 7.443], [8.04, 3.655, 6.908], [2.317, 4.631, 13.313], [0.127, 5.045, 9.509], [8.593, 8.312, 9.183], [9.86, 1.13, 7.892], [2.215, 0.12, 11.069], [3.54, 1.069, 10.915], [0.716, 2.59, 9.605], [2.357, 2.89, 5.385], [8.035, 9.672, 9.987], [10.176, 7.866, 11.595], [6.804, 4.389, 6.098], [10.229, 0.319, 12.927], [1.598, 4.3, 7.394], [2.708, 8.156, 13.822], [5.981, 8.136, 6.135], [7.491, 9.414, 12.705], [1.528, 5.65, 5.184], [5.08, 1.17, 10.394], [9.491, 1.085, 6.305], [6.073, 3.878, 9.138], [8.904, 10.156, 5.853], [3.611, 9.394, 7.631], [0.962, 7.053, 5.866], [2.407, 4.331, 10.726], [9.922, 7.882, 9.987], [7.489, 7.17, 9.366], [1.24, 0.125, 9.76], [5.997, 0.454, 15.324], [7.678, 10.368, 11.445], [6.106, 6.856, 10.113], [8.875, 8.168, 7.579], [4.966, 9.235, 8.522], [0.256, 5.11, 7.898], [6.156, 5.21, 10.055], [0.84, 3.942, 10.474], [3.306, 9.262, 6.031], [2.521, 7.796, 12.278], [5.187, 0.151, 9.181], [8.444, 2.309, 6.085], [2.396, 6.295, 22.424], [2.415, -0.177, 18.902], [2.391, 1.046, 22.427], [5.759, 7.878, 14.707], [5.893, 8.735, 22.483], [7.206, 2.729, 17.507], [4.14, 1.086, 20.473], [0.478, 4.708, 16.885], [9.394, 4.924, 20.952], [4.144, 2.339, 22.057], [0.645, 7.588, 22.054], [6.229, 2.455, 15.676], [7.642, 7.588, 22.054], [7.378, 5.467, 16.684], [0.586, 6.362, 18.085], [1.726, 2.8, 15.412], [7.643, 1.088, 20.472], [0.644, 2.338, 22.055], [0.732, 0.877, 18.374], [2.394, 8.736, 22.486], [8.219, 3.201, 15.257], [0.645, 3.809, 20.666], [0.64, 1.087, 20.471], [2.394, 3.487, 22.484], [9.392, 6.292, 22.425], [7.641, 6.338, 20.47], [9.706, 2.218, 17.879], [2.54, 3.7, 16.904], [5.892, 6.295, 22.424], [9.394, 3.484, 22.478], [2.384, 4.984, 18.782], [2.396, 10.174, 20.958], [7.277, 7.493, 13.17], [5.893, 1.046, 22.427], [5.893, 4.924, 20.954], [4.142, 10.066, 16.842], [9.197, 5.082, 18.751], [3.959, 6.291, 18.331], [4.019, 0.979, 18.264], [7.643, 9.061, 20.667], [5.894, 10.175, 20.957], [9.394, 8.732, 22.478], [5.894, 3.486, 22.481], [7.893, 1.068, 18.373], [4.141, 6.336, 20.468], [5.851, 5.535, 18.873], [3.884, 5.197, 16.639], [9.482, -0.142, 18.892], [5.067, 3.989, 14.864], [4.143, 3.809, 20.667], [4.143, 7.586, 22.054], [9.427, 7.581, 18.057], [4.728, 7.481, 16.827], [7.644, 2.339, 22.055], [5.751, 5.886, 15.477], [7.644, 6.48, 18.406], [4.144, 9.059, 20.668], [10.249, 1.821, 13.765], [9.027, 3.863, 16.964], [1.654, 2.732, 13.469], [9.395, 10.174, 20.955], [0.647, 9.06, 20.668], [2.394, 4.924, 20.954], [7.643, 3.811, 20.666], [6.818, 8.279, 17.916], [4.473, 2.424, 16.928], [5.969, 0.272, 18.641], [0.51, 7.464, 16.131], [3.62, 2.212, 13.448], [9.394, 1.042, 22.427], [0.642, 6.335, 20.47], [2.246, 2.231, 18.227], [2.285, 7.443, 18.091], [2.613, 8.517, 15.974], [2.744, 9.132, 11.365], [0.801, 10.103, 16.764], [4.652, 4.312, 12.21], [6.968, 5.634, 13.991], [6.086, 9.268, 16.359], [6.313, 2.487, 13.478], [10.038, 9.93, 14.395], [8.103, 8.141, 15.422], [9.655, 9.007, 16.202], [6.319, 0.754, 11.344], [8.55, 3.152, 12.976]]}, "notes_on_the_results": {"known_limit": "Where our DFT code holds a lanthanide's 4f shell in the core, it uses pslibrary's PAW files with an added f projector. That projector was set by agreement with VASP, so a repeat in VASP isn't wholly independent. "}, "run_times": ["melt and quench of 2 cells with the learned potential PET-MAD, 64 runs (157 atoms): 1,991 to 5,179 s each on 4 vCPUs (AMD EPYC, Intel Xeon).", "r²SCAN relaxation in our DFT code, 126 runs (157 atoms): 367 to 2,082 s each on 16 vCPUs (AMD EPYC, Intel Xeon).", "HSE06 single point in our DFT code, 4 runs (157 atoms): 545 to 947 s each on 16 vCPUs (AMD EPYC)."]}